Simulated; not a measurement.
{"formula": "Na2CeYTe4", "space_group": "P2/m", "property": "refractive index and optical absorption", "method": {"name": "r²SCAN+rVV10 by independent particles, moved to HSE06's gap, without excitons, local fields, phonons or spin–orbit coupling", "program": "dft", "known_error": "We have no test on magnets, and in our tests on 54 other crystals with direct gaps over 1.2 eV, it missed the refractive index measured below the gap by 3% on average."}, "notes": ["Spin–orbit coupling, which is left out, splits a partly filled f shell, and may change the gap and this spectrum markedly.", "The onsets share the error of HSE06's gap. We have no test on such magnets, and in our tests on 44 magnetic insulators of 3d metals HSE06 missed the measured gap by 0.7 eV on average.", "The remaining notes are on the crystal's structure and ground state.", "r²SCAN leaves the 4f electron of trivalent Ce at the Fermi level, which can make an insulator a metal. A partly filled 4f shell has several states in r²SCAN, and a calculation can end in one that is up to 0.1 eV per atom above the lowest.", "r²SCAN+rVV10 can choose the wrong magnetic order, or give one to a crystal that really has none."], "caution": "Some of these results are doubtful; see the notes after them.", "structure": {"cell": {"a": 7.775, "b": 4.485, "c": 7.853, "beta": 109.22}, "sites": [["Na", "1a", 0, 0, 0], ["Na", "1e", 0.5, 0.5, 0], ["Ce", "1f", 0, 0.5, 0.5], ["Y", "1g", 0.5, 0, 0.5], ["Te", "2m", 0.2554, 0, 0.7417], ["Te", "2n", 0.2619, 0.5, 0.2626]], "relaxed_in": "r²SCAN+rVV10", "starting_structure": "a calculated one from the Alexandria database"}, "values": {"refractive_index_at_long_wavelengths": 2.46, "electronic_permittivity": 6.06, "refractive_index_at_589_nm": 2.66, "refractive_index_at_589_nm_by_polarisation": {"perpendicular to the ab plane": 2.53, "along b": 2.72, "along a": 2.73}, "birefringence_at_long_wavelengths": 0.136, "birefringence_at_589_nm": 0.204, "abbe_number": null, "onset_of_direct_absorption_at_1_per_μm_eV": 2.99, "onset_above_band_gap_eV": 1.05, "onset_of_direct_absorption_at_10_per_μm_eV": 3.53, "direct_absorption_at_589_nm_per_μm": 0.57, "efficiency_of_an_ideal_solar_cell_0.5_μm_thick_by_direct_absorption_percent": 8.8}, "ground_state": {"method": "r²SCAN+rVV10", "program": "dft", "energy_above_hull_meV_per_atom": 4, "magnetic_order": "antiferromagnetic", "kind_of_order_is_decided_in_this_method": false}, "notes_on_the_results": {"notes": ["Every transition is moved up by 1.02 eV, which makes the least direct gap 1.96 eV, as in HSE06. That is also its band gap, to within 0.02 eV.", "The transition across r²SCAN+rVV10's least direct gap is weak: its Kane energy 2|p|²/m is 0.01 eV, as a mean over polarisations. The first transition at that point whose mean Kane energy is 1 eV or more lies 1.54 eV higher.", "Direct absorption that is under 1 per μm, but can still matter in a thick piece, begins at the least direct gap of 1.96 eV.", "Some polarisation reaches 1 per μm at 2.98 eV, and at 3.10 eV all of them do, a spread of 0.12 eV. The first polarisation lies at 5° from a and the last nearly perpendicular to the ab plane, 88° apart.", "Up to 9 eV, the mean ε₂, smoothed by 0.1 eV, has peaks of 12 at 3.9 eV and 10 at 6.2 eV.", "Light of 589 nm lies above the direct gap, so the index there is the real part of a complex one, which we haven't tested and which can change fast with the wavelength. The mean index rises by 0.1611 from 656 to 486 nm, for an Abbe number of 10.3, which doesn't count, since the crystal absorbs at or near those wavelengths.", "Sunlight (AM1.5G) offers 15.7 mA/cm² above the band gap of 1.95 eV, of which a film 500 nm thick on a mirror, with no reflection at its front, absorbs 5.9. With only the radiative loss of a perfect absorber with that gap, a film's efficiency would be 8.8%. That is as uncertain as the absorption near the edge.", "The shift exceeds the gap that it corrects, so the strength of the absorption near the edge is uncertain. Where that absorption is strong, the index is uncertain too, even at long wavelengths. In a magnet one shift for all transitions is crude, and those within an ion's own shell, which colour many such crystals, are missing. If p, d or f levels of Te form a band edge, spin–orbit coupling mixes them, which can brighten a weak or forbidden transition, though not one that parity forbids, and can shrink the spread between polarisations. r²SCAN+rVV10 misplaces the f levels of Ce, so the transitions from or to them are unreliable.", "The remaining notes are on the crystal's structure and ground state.", "The magnetic order is undecided, since the lowest states are too close to rank with confidence.", "The gap depends on the order: in r²SCAN+rVV10 and on the same k-points, another state, with a net moment of 1.0 μB per formula unit, has a gap that is 0.06 eV narrower.", "Beside the open 4f shell of trivalent Ce, the gap in r²SCAN+rVV10 usually opens at the 4f levels, and one of this size was typically a third of HSE06's in our tests."]}, "run_times": {"this_property": ["HSE06 single point with band energies (16 atoms, 20 k-points, bands at 7 k-points, spin-polarised): 22 min on 16 vCPUs (Intel Xeon).", "r²SCAN+rVV10 single point with independent-particle optics, 2 runs (16 atoms, 72 k-points, spin-polarised): 62 s (1 k-point for the optics, 61 empty bands) and 93 min (124 empty bands, k·p interpolation between the k-points) on 16 vCPUs.", "Together these used 31 vCPU-hours."]}}